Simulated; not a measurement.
{"formula": "Np2H2TeS", "space_group": "P-3m1", "property": "a calculation that gave no result", "of": {"calculation": "the phonons' Boltzmann equation", "settings": {"functional": "r2SCAN", "temperature": 300, "grain": 100}}, "method": {"name": "the phonons' Boltzmann equation, for the crystal as relaxed in r²SCAN", "program": "dft"}, "notes": ["The remaining notes are on the crystal's structure and ground state.", "A partly filled 5f shell has several states in r²SCAN, and a calculation can end in one that is up to 0.1 eV per atom above the lowest, with another gap and another ranking of the magnetic orders.", "The ground state's moments on neptunium are the spins alone, without the orbital moments that spin–orbit coupling brings. The real moments on neptunium, and their order, may be quite different, or they may vanish.", "r²SCAN puts the filled 5f levels of neptunium too high and the empty ones too low, so the real gap may be much wider than r²SCAN's.", "The ground state's two gaps alone don't show whether spin–orbit coupling has inverted the bands.", "With spin–orbit coupling a gap in r²SCAN is usually too narrow, unless the bands are inverted, so it needn't be nearer the real one than the gap without.", "r²SCAN can choose the wrong magnetic order, or give one to a crystal that really has none."], "caution": "The crystal's structure or ground state is in some doubt; see the notes after the results.", "structure": {"cell": {"a": 4.007, "c": 8.12}, "sites": [["Np", "2d", "1/3", "2/3", 0.2731], ["H", "2d", "1/3", "2/3", 0.7351], ["Te", "1a", 0, 0, 0], ["S", "1b", 0, 0, 0.5]], "relaxed_in": "r²SCAN", "starting_structure": "a calculated one from the Alexandria database"}, "ground_state": {"method": "r²SCAN", "program": "dft", "energy_above_hull_meV_per_atom": 14, "magnetic_order": "antiferromagnetic", "kind_of_order_is_decided_in_this_method": false}, "notes_on_the_results": {"notes": ["The conductivity isn't settled, since in 1 of the first 2 pairs of displaced supercells the electrons settled with other magnetic moments than the crystal's at rest.", "The remaining notes are on the crystal's structure and ground state.", "Its orders lie further apart than couplings of spins could put them, mostly by their fillings of the 5f orbitals, so the order is in doubt."]}, "run_times": {"this_calculation": ["Drawing of randomly displaced supercells: 1 s on 4 vCPUs (AMD EPYC).", "r²SCAN single point, with its SCF unconverged, 2 runs (60 atoms, 24 k-points, spin-polarised): 39 min each on 16 vCPUs (Intel Xeon).", "r²SCAN single point, 2 runs (60 atoms, 24 k-points, spin-polarised): 75 min to 1.8 h each on 32 vCPUs.", "r²SCAN single point, 2 runs (36 atoms, 32 k-points, spin-polarised): 43 to 45 min each on 16 vCPUs (Intel Xeon).", "Together these used 142 vCPU-hours."]}}